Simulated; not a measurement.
{"formula": "Pd3Bi", "space_group": "P6_3/mmc", "property": "optical response and colour of a metal", "method": {"name": "r²SCAN", "program": "dft", "known_error": "In our tests on 21 metals, its reflectance near 633 nm missed the measured one by 4 percentage points in the median, but by 19 to 28 in copper, TiN and AuAl₂, and in an earlier test by 38 in VN."}, "notes": ["The spectrum is that of independent particles, without local fields or spin–orbit coupling. The free electrons' damping isn't calculated, but taken as 0.1 eV. The transitions between bands are smeared by 0.1 eV, and their lifetimes, which would smooth peaks and dips, are left out.", "A reflectance is a flat surface's at normal incidence, and the colour is that of its mirror reflection in daylight. They and ε are means over polarisations. The film is free-standing and has that mean ε, and the sunlight is AM1.5G. The sphere is far smaller than the wavelength, and a value for a range is a mean over photon energy.", "The lowest plasmon is taken as the first energy at which ε₁ rises through zero with an ε₂ under 2, or under 5 if that zero is sharp. The strongest peak of energy loss can lie far higher. Over 8 eV ε₁ often grazes zero, so the plasmon can be many eV wide, and another zero could have counted. Its energy hasn't been tested against measurement."], "caution": "The crystal's structure or ground state is in some doubt; see the notes after the results.", "structure": {"cell": {"a": 5.791, "c": 4.758}, "sites": [["Pd", "6h", 0.8363, 0.6726, 0.25], ["Bi", "2c", "1/3", "2/3", 0.25]], "relaxed_in": "r²SCAN", "starting_structure": "a calculated one from the Alexandria database"}, "values": {"unscreened_plasma_energy_of_free_electrons_eV": 4.42, "least_unscreened_plasma_energy_over_polarisations_eV": 3.72, "polarisation_of_plasmon_and_onset": "along c", "lowest_plasmon_eV": 19.49, "interband_onset_eV": null, "reflectance_percent": {"450 nm": 58, "550 nm": 59, "633 nm": 63, "650 nm": 64}, "permittivity_at_633_nm": {"ε1": -7.5, "ε2": 24}, "interband_ε2": {"0.5 eV": 47, "0.75 eV": 54, "1 eV": 38, "1.25 eV": 26, "1.5 eV": 33, "2 eV": 23, "3 eV": 12, "5 eV": 6.9}, "plasmonic_quality_−ε1/ε2_at_633_nm": 0.31, "colour_CIELAB": {"L*": 82, "a*": 2, "b*": 2, "C*": 3}, "sunlight_absorbed_by_an_opaque_piece_percent": 37, "daylight_through_a_10_nm_film_percent": 22, "width_of_hyperbolic_range_eV": 0.0, "absorption_of_a_small_sphere_in_water_um2_per_um3": {"400 to 700 nm": 16, "700 to 1350 nm": 4.2}, "mean_interband_ε2_from_800_to_2500_nm": 39}, "ground_state": {"method": "r²SCAN", "program": "dft", "energy_above_hull_meV_per_atom": 28, "magnetic_order": "none"}, "notes_on_the_results": {"notes": ["The free electrons' plasma energy is 4.42 eV (3.7 across c and 5.6 along c). The plasmon is given for light polarised along c, where the crystal conducts best. That polarisation's ε₁ first rises through zero at 4.55 eV, but with an ε₂ of 6.1 that is too damped to count as a plasmon. The lowest zero that is sharp, or has little loss, is the plasmon at 19.49 eV.", "Up to 8 eV, the mean ε₂ of the transitions between bands has a local peak of 36 at 1.6 eV. For light polarised along c, the ε₂ of the transitions between bands is already over 1 at 0.3 eV, the lowest energy that is looked at, so no onset is given. A clear window, in which it stays under 1 just above the plasmon, is looked for only where the plasmon lies under 5 eV.", "The absorption of a small sphere of it in water has no strong, clear peak between 0.5 and 5 eV, but rises to 75 μm² per μm³ by 5 eV. The sphere's plasmon needs ε₁ near −3.5 and a small ε₂.", "From 7.54 eV to 8 eV, the highest that is looked at, ε₁ is negative for one polarisation and positive for another, and that is the widest of several such stretches. But to count as hyperbolic it has to be larger in size than ε₂ in both, and no such range is 0.05 eV wide. Within that stretch it comes nearest at 7.84 eV, where ε is −0.44 + 3.9i across c and 0.57 + 3.8i along c.", "The remaining notes are on the crystal's structure and ground state.", "The crystal lies 28 meV per atom above another structure of this formula, one from the Materials Project in space group Pmma."]}, "run_times": {"this_property": ["r²SCAN single point with independent-particle optics (8 atoms, 576 k-points, 144 bands, k·p interpolation between the k-points): 90 s on 4 vCPUs (Intel Xeon)."]}}